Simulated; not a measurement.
{"formula": "Cs3AsSe4", "space_group": "Pnma", "property": "surface energy and band edges", "of": {"face": "(0 1 0)", "termination": "Cs, with Se at 0.58 Å beneath it as cut"}, "method": {"name": "r²SCAN+rVV10 on a slab, with HSE06 for the band edges that are marked so", "program": "dft", "known_error": "In our tests on ten faces, ionisation energies were on average 0.4 eV off in HSE06 and 0.8 in r²SCAN, and up to 1.1 and 1.7 too low (MgO), and seven faces' affinities 0.3 and 0.4 eV off on average, and up to 0.9 and 1.2; the surface energy is untested."}, "notes": ["The cut breaks 15.8 Cs–Se (3.66 to 4.24 Å) bonds per nm², for the two new faces together.", "The slab is bare and stoichiometric. A learned potential (PET-OMat) chose its cut and starting positions, from which r²SCAN+rVV10 relaxed it, with its middle held. A reconstruction may have been missed.", "The remaining notes are on the crystal's structure and ground state.", "The gap in r²SCAN+rVV10 is typically 20 to 30% too narrow, by our tests."], "structure": {"cell": {"a": 9.973, "b": 11.903, "c": 10.132}, "sites": [["Cs", "4c", 0.1548, 0.25, 0.0959], ["Cs", "8d", 0.0389, 0.5391, 0.3018], ["As", "4c", 0.2277, 0.25, 0.5263], ["Se", "4c", 0.0143, 0.25, 0.4308], ["Se", "4c", 0.2088, 0.25, 0.7544], ["Se", "8d", 0.1606, 0.5878, 0.962]], "relaxed_in": "r²SCAN+rVV10", "starting_structure": "a calculated one from the Materials Project", "slab": {"atoms": 64, "thickness_A": 23.8, "surface_cell": {"a": 9.97, "b": 10.13, "gamma": 90.0}}}, "values": {"surface_energy_J_per_m2": 0.25, "ionisation_energy_eV": 3.88, "electron_affinity_eV": 2.09, "ionisation_energy_hse06_eV": 4.24, "electron_affinity_hse06_eV": 1.78, "gap_at_face_eV": 1.79, "tensile_surface_stress_averaged_over_directions_N_per_m": 0.2, "outer_atoms_move_out_from_slab_middle_A": {"Cs": -0.07}}, "ground_state": {"method": "r²SCAN+rVV10", "program": "dft", "energy_above_hull_meV_per_atom": 0, "magnetic_order": "none"}, "run_times": {"this_property": ["The learned potential PET-OMat, first guess at the structure, which DFT may not use (32 atoms): 14 s on 4 vCPUs (AMD EPYC).", "The learned potential PET-OMat, screening and relaxations of candidate slabs, 3 runs (at most 128 atoms): from 77 s (1 face) to 10 min (13 faces) on 16 vCPUs (AMD EPYC), summing to 14 min.", "r²SCAN+rVV10 relaxation in a fixed cell, 10 runs (4 k-points, cell with vacuum): from 54 s (64 atoms, 7 steps) to 4.8 min (96 atoms, 6 steps) on 16 vCPUs, summing to 23 min.", "r²SCAN+rVV10 single point, 18 runs: from 18 s (32 atoms, 18 k-points) to 4.4 min (96 atoms, 6 k-points, cell with vacuum) on 16 vCPUs, summing to 24 min.", "r²SCAN+rVV10 single point with band energies, 5 runs (6 k-points, bands at 12 k-points, cell with vacuum): from 53 s (64 atoms) to 7.7 min (96 atoms) on 16 vCPUs, summing to 25 min.", "r²SCAN+rVV10 single point with band energies (32 atoms, 8 k-points, bands at 1 k-point): 85 s on 4 vCPUs (Intel Xeon).", "HSE06 single point with band energies (32 atoms, 4 k-points, bands at 1 k-point): 27 s on 32 vCPUs (Intel Xeon).", "HSE06 single point, 5 runs (cell with vacuum): from 1.7 min (32 atoms, 4 k-points) to 10 min (64 atoms, 4 k-points) on 16 vCPUs (Intel Xeon), summing to 33 min.", "Together these used 32 vCPU-hours.", "These runs were for 5 cuts of its faces together."]}}